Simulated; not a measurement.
{"material": "amorphous La₂O₃", "defect": "interstitial Ni", "method": "These results are calculated by density functional theory, in the hybrid HSE06 unless a key names another functional. The film is modelled by 6 periodic cells, with no surface, which were chosen from 9 for a low energy and a wide gap. First the learned potential PET-MAD-S 1.6 quenched them from the melt at about 400 K/ps, with springs to keep hot anions from pairing. r²SCAN then aged each by keeping whichever of over 100 local disturbances lowered it, and r²SCAN+rVV10 relaxed it to zero stress. Plain r²SCAN then relaxed its atoms once more. Each site is a random hollow of a cell. The film only relaxes about the defect, and isn't melted or annealed with it, so an impurity that was there during growth may be bonded otherwise. The search can move the defect by a bond or more, and to another place at each charge. Our plane-wave PAW DFT code relaxed each charge at fixed volume and spin, first in r²SCAN (500 eV) from distorted starts and from the neighbouring charges' structures, and then in HSE06 (450 eV) from the best of those, and at some sites also from the bond that two holes make in the cell with nothing added, at Γ. Spin–orbit coupling and zero-point motion are left out. Charged cells have Kumagai and Oba's correction, and vertical levels that of Gake et al., both in our own code, with the film's dielectric constants from perturbation theory in r²SCAN, at Γ in one to three of its cells. A carrier that is trapped away from the defect gets a point charge of its own, even in a neutral cell. Where such a neutral has one pair and no spin, the defect's point charge is shifted by the dipole of the ions' moves. With a distant carrier the correction is rough, and can be off by more than the error stated below.", "known_error": "In our tests, mostly on vacancies, H and main-group guests in oxides and nitrides, a site's thermodynamic level in HSE06 moved by 0.05 eV in VASP at the same structures (root mean square), by 0.2 in a cell four times as large, and by 0.2 with 60% more starts, which moved a mean of six sites by 0.1. Most hardly moved, and a few by 1 eV or more. Those starts moved HSE06's vertical levels by 0.4 eV, and formation energies in both HSE06 and r²SCAN by 0.2, apart from two sites in Si₃N₄. Where we compared them, HSE06's gaps of such cells lay from about 1.5 eV under measured ones (SiO₂ and AlN) to about 1 over (Nb₂O₅), so whether a level near an edge is in a real film's gap isn't settled.", "check_against_measurements": "In HSE06, eleven vertical levels in amorphous oxides were 0.9 eV from measured absorption, photoemission and detrapping energies (root mean square), which misses our bar of 0.6, though an absorption also has the attraction that these leave out. The error in a change was 1.2 eV, against 2.1 for predicting none. HSE06's thermodynamic levels in two silicate glasses failed against redox potentials in melts: under 80% of pairs were in order, and changes were worse than predicting none. A melt compensates each charge and these cells don't, and the errors follow the defect's charge, by about 1 eV for each unit.", "definitions": "A level is the Fermi level at which two relaxed charges are equal in energy, whatever barrier lies between them. A vertical level keeps the atoms of its first charge, and has no attraction between electron and hole. Each method's edges are its own highest filled and lowest empty levels of the same cell with nothing added. They can be tail states, and they and the film's own traps can lie on the miscoordinated atoms that a fast quench leaves. U is the level at which a charge gains an electron less that at which it loses one. It is given only at sites where every carrier is on or beside the defect, and the spin on the Ni changes in both steps with no bond between anions made or broken, so its mean needn't be the difference of the mean levels. A carrier counts as spread if under about half of it lies in a sphere of 15 atoms' volume. So small a cell can't hold a shallow, hydrogen-like state. A state with no unpaired electron is spin-restricted. Each method has its own state of each charge, which is the lowest that it found before any correction, except that one with a spread carrier has to be 0.7 eV lower to count, and one with a carrier trapped elsewhere 0.5 eV. Charges that weren't tried can be lower, as the film itself can trap further carriers. A bond is any contact within 0.45 Å of the covalent radii's sum that no third atom bridges at over 80°. But two cations, or two anions, that have two N or O neighbours in common count as bonded only if they share a filled orbital near the gap. Formation energies have the Fermi level at the method's own valence edge, and exchange atoms with fcc Ni. They leave out what the glass itself gained, where undoing the defect shows a gain. If the Ni held all the change, its formal valence would be the charge. An atom's spin or share is that in its Voronoi cell. Where a state lists contacts between the film's cations, two that have an N or O neighbour in common appear only if they share a filled orbital near the gap. A real bond can be missing from that list.", "charges_tried": ["+4", "+3", "+2", "+1", "0"], "site": "3 of 6", "place_angstrom": [4.87, 11.78, 8.28], "the_host_cells_atoms_by_number_of_bonds_in_r2scan": {"La": {"5": 4, "6": 26, "7": 11, "8": 1}, "O": {"3": 3, "4": 49, "5": 10, "6": 1}}, "structure_before_relaxing_made_from_the_r2scan_host": {"lattice_angstrom": [[12.016, 0.162, -0.108], [0.164, 12.496, -0.089], [-0.107, -0.09, 12.37]], "positions_angstrom": {"La1": [8.09, 1.04, 2.44], "La2": [10.42, 8.41, 5.29], "La3": [-0.1, 2.39, 2.33], "La4": [3.98, 11.62, 10.92], "La5": [6.99, 3.82, 8.95], "La6": [6.84, 1.63, 11.67], "La7": [10.46, 0.33, 5.22], "La8": [6.87, 6.96, 11.58], "La9": [8.24, 8.17, 2.29], "La10": [6.95, 2.65, 5.37], "La11": [9.88, 7.03, 9.17], "La12": [1.73, 8.96, 7.64], "La13": [0.61, 5.46, 6.5], "La14": [4.09, 5.59, 7.23], "La15": [5.44, 10.59, 2.0], "La16": [4.31, 4.54, 11.42], "La17": [10.5, 10.83, 1.85], "La18": [5.06, 8.24, 4.88], "La19": [2.74, 5.06, 3.24], "La20": [1.53, 2.1, 5.25], "La21": [10.28, 0.56, 11.14], "La22": [1.36, 2.12, 11.33], "La23": [0.82, 9.83, 11.17], "La24": [10.09, 4.97, 3.71], "La25": [1.81, 8.53, 3.94], "La26": [10.39, 3.1, 8.25], "La27": [7.29, 0.26, 8.06], "La28": [10.23, 10.38, 8.37], "La29": [7.69, 10.49, 11.68], "La30": [0.91, -0.04, 8.38], "La31": [6.61, 9.13, 8.41], "La32": [4.17, 1.62, 1.96], "La33": [3.94, 2.12, 8.11], "La34": [3.46, 7.8, 0.71], "La35": [1.84, 11.6, 1.88], "La36": [6.62, 4.45, 1.97], "La37": [7.77, 6.21, 6.21], "La38": [7.89, 10.69, 4.97], "La39": [4.38, 11.75, 5.57], "La40": [9.56, 4.2, 12.11], "La41": [11.58, 7.22, 1.03], "La42": [1.01, 6.06, 10.17], "O43": [9.82, 9.05, 0.65], "O44": [1.26, 7.61, 11.94], "O45": [11.86, 8.51, 9.18], "O46": [8.92, 2.59, 10.29], "O47": [5.72, 7.41, 7.06], "O48": [6.34, 10.86, 6.94], "O49": [0.58, 9.56, 2.28], "O50": [10.22, 6.06, 5.81], "O51": [6.15, 2.35, 3.12], "O52": [3.91, 8.79, 2.81], "O53": [0.32, 0.38, 3.64], "O54": [2.62, 3.73, 6.58], "O55": [11.26, 2.4, 12.38], "O56": [11.62, 11.53, 9.78], "O57": [3.37, 6.47, 4.98], "O58": [8.02, 0.51, 4.67], "O59": [4.53, 4.22, 9.1], "O60": [2.13, 6.62, 8.14], "O61": [2.72, 0.95, 9.76], "O62": [5.93, 1.59, 9.54], "O63": [8.09, 8.43, 10.17], "O64": [5.25, 2.86, 0.33], "O65": [6.81, 4.64, 11.18], "O66": [5.87, 10.48, 10.16], "O67": [5.72, 10.38, 4.26], "O68": [11.59, 5.16, 8.44], "O69": [8.32, 2.35, 7.31], "O70": [7.88, 10.73, 2.4], "O71": [11.08, 4.86, 1.6], "O72": [0.34, 4.13, 4.52], "O73": [11.8, 1.82, 9.55], "O74": [8.12, 6.11, 1.14], "O75": [1.67, 6.81, 2.33], "O76": [3.26, 9.58, 5.79], "O77": [7.74, 4.77, 4.2], "O78": [6.17, 4.46, 6.73], "O79": [0.59, 7.74, 5.82], "O80": [8.89, 12.37, 12.69], "O81": [10.71, 6.13, 11.22], "O82": [5.46, 1.21, 6.56], "O83": [3.86, 12.18, 3.16], "O84": [8.54, 5.4, 8.36], "O85": [1.99, 4.29, 11.29], "O86": [2.57, 0.61, 6.73], "O87": [9.27, 11.73, 6.82], "O88": [14.35, 10.63, 9.37], "O89": [2.57, 0.74, 0.43], "O90": [5.75, -0.14, 0.42], "O91": [3.02, 10.16, 12.54], "O92": [4.43, 5.47, 1.65], "O93": [7.6, 8.12, 4.58], "O94": [12.02, 11.83, 0.25], "O95": [8.65, 11.66, 9.81], "O96": [4.6, 6.82, 11.29], "O97": [10.21, 10.54, 4.2], "O98": [9.96, 2.22, 3.42], "O99": [6.44, 8.77, 0.72], "O100": [10.35, 7.37, 3.17], "O101": [0.09, 10.6, 7.09], "O102": [2.34, 2.74, 2.95], "O103": [8.15, 2.97, 0.99], "O104": [11.69, 1.76, 6.62], "O105": [8.92, 8.48, 7.31], "Ni106": [4.87, 11.78, 8.28]}}, "gap_in_hse06_ev": 4.67, "gap_in_r2scan_ev": 3.67, "levels": [{"charges": "+4/+3", "above_valence_edge_in_hse06_ev": 1.16, "below_conduction_edge_in_hse06_ev": 3.51, "above_valence_edge_in_r2scan_ev": 0.11, "notes_on_hse06": ["Here a carrier lies mainly on the film's atoms beyond the defect's first neighbours at charge +4, in a trap that the film has anyway or that the defect made."]}, {"charges": "+3/+2", "above_valence_edge_in_hse06_ev": 1.0, "below_conduction_edge_in_hse06_ev": 3.66, "above_valence_edge_in_r2scan_ev": 0.56}, {"charges": "+2/+1", "above_valence_edge_in_hse06_ev": 2.29, "below_conduction_edge_in_hse06_ev": 2.38, "above_valence_edge_in_r2scan_ev": 1.56}, {"charges": "+1/0", "above_valence_edge_in_hse06_ev": 3.44, "below_conduction_edge_in_hse06_ev": 1.22, "above_valence_edge_in_r2scan_ev": 2.38}, {"charges": "+4/+2", "above_valence_edge_in_hse06_ev": 1.08, "below_conduction_edge_in_hse06_ev": 3.58, "above_valence_edge_in_r2scan_ev": 0.33, "notes_on_hse06": ["Here a carrier lies mainly on the film's atoms beyond the defect's first neighbours at charge +4, in a trap that the film has anyway or that the defect made."]}], "vertical_levels": [{"from_charge": "+3", "to_charge": "+2", "above_valence_edge_in_hse06_ev": 2.01, "below_conduction_edge_in_hse06_ev": 2.65}, {"from_charge": "+2", "to_charge": "+3", "above_valence_edge_in_hse06_ev": 0.04, "below_conduction_edge_in_hse06_ev": 4.63}, {"from_charge": "+2", "to_charge": "+1", "above_valence_edge_in_hse06_ev": 4.04, "below_conduction_edge_in_hse06_ev": 0.62}, {"from_charge": "+1", "to_charge": "+2", "above_valence_edge_in_hse06_ev": 1.14, "below_conduction_edge_in_hse06_ev": 3.52}, {"from_charge": "0", "to_charge": "+1", "above_valence_edge_in_hse06_ev": 2.36, "below_conduction_edge_in_hse06_ev": 2.31}], "u_by_charge_in_hse06_ev": {"+2": 1.29, "+1": 1.15}, "states_in_hse06": [{"charge": "+4", "unpaired_electrons": 0, "carriers": "some trapped elsewhere in the film", "lowest_of_the_charges_tried_at_fermi_levels": "below 1.08 eV", "formation_energy_in_r2scan_ev": -2.86, "correction_included_in_hse06_ev": 1.3, "bonds_of_the_added_Ni": "O at 1.87, O at 1.90, O at 1.96, O at 1.97 Å", "new_bonds_between_anions": ["O98–O103 at 1.45 Å"], "trapped_pairs": [{"what": "two holes, in a new bond", "mainly_on": [{"atom": "O98", "from_the_added_atom_angstrom": 9.1, "bonds": "O at 1.45, La at 2.54, La at 2.82, La at 3.03 Å"}, {"atom": "O103", "from_the_added_atom_angstrom": 8.3, "bonds": "O at 1.45, La at 2.44, La at 2.48, La at 2.51, La at 2.51 Å"}]}], "other_minima": [{"uncorrected_energy_over_this_in_hse06_ev": 0.54, "unpaired_electrons": 2}, {"uncorrected_energy_over_this_in_hse06_ev": 0.59, "unpaired_electrons": 2}, {"uncorrected_energy_over_this_in_hse06_ev": 1.58, "unpaired_electrons": 4}, {"uncorrected_energy_over_this_in_hse06_ev": 2.22, "unpaired_electrons": 0, "carriers": "on or beside the defect"}], "unpaired_electrons_tried_in_either_method": [0, 2, 4], "starts": {"HSE06": 8, "r²SCAN": 29}, "largest_force_ev_per_angstrom": 0.017, "relaxed_positions_of_atoms_that_moved_over_0.15_angstrom": {"La1": [7.9, 0.72, 2.36], "La3": [0.11, 2.46, 2.16], "La4": [4.21, 11.81, 10.72], "La7": [10.59, -0.09, 5.38], "La8": [6.88, 6.79, 11.77], "La10": [7.05, 2.51, 5.45], "La12": [1.6, 8.89, 7.59], "La13": [0.49, 5.49, 6.58], "La16": [4.32, 4.34, 11.5], "La17": [10.66, 10.89, 1.87], "La18": [5.11, 8.48, 5.09], "La19": [2.8, 5.12, 3.45], "La20": [1.32, 2.26, 5.36], "La23": [0.99, 9.9, 11.04], "La24": [10.12, 5.12, 3.63], "La27": [7.1, 0.01, 8.13], "La29": [7.94, 10.35, 11.82], "La31": [6.84, 8.89, 8.36], "La32": [4.02, 1.99, 2.06], "La34": [3.37, 7.95, 0.71], "La36": [6.79, 4.37, 2.27], "La37": [7.75, 6.06, 6.25], "La39": [4.28, 11.99, 5.3], "O48": [5.92, 10.48, 6.79], "O49": [0.71, 9.68, 2.39], "O51": [6.2, 2.17, 3.12], "O53": [-0.14, 0.42, 3.41], "O54": [2.53, 3.87, 6.53], "O56": [11.77, 11.51, 9.66], "O57": [3.51, 6.67, 5.04], "O58": [8.43, 0.59, 4.53], "O62": [5.87, 1.44, 9.53], "O63": [7.98, 8.26, 10.29], "O64": [4.88, 2.25, -0.08], "O65": [6.75, 4.39, 11.36], "O66": [5.53, 10.72, 9.28], "O67": [5.66, 10.57, 4.12], "O69": [8.2, 2.17, 7.48], "O71": [11.27, 4.93, 1.57], "O72": [0.09, 4.13, 4.63], "O74": [8.12, 6.1, 1.35], "O76": [3.38, 9.88, 6.24], "O77": [7.81, 4.64, 4.35], "O78": [6.13, 4.28, 6.77], "O80": [9.11, 12.27, 12.74], "O82": [5.5, 1.03, 6.5], "O83": [3.84, 12.31, 2.91], "O86": [2.56, 0.78, 6.66], "O87": [9.0, 11.47, 6.8], "O88": [14.78, 10.64, 8.93], "O89": [1.92, 1.37, 0.95], "O90": [6.06, -0.51, 0.0], "O91": [3.08, 10.38, 12.41], "O92": [4.47, 4.54, 2.02], "O94": [12.14, 11.64, 0.06], "O96": [4.61, 6.62, 11.77], "O97": [10.06, 10.37, 4.13], "O98": [9.12, 2.94, 2.15], "O101": [-0.07, 10.68, 6.93], "O102": [2.26, 2.87, 3.29], "O103": [8.21, 2.82, 1.03], "O104": [11.57, 1.63, 6.67], "O105": [8.98, 8.38, 7.47], "Ni106": [4.35, 10.4, 7.87]}}, {"charge": "+3", "unpaired_electrons": 1, "carriers": "on or beside the defect", "formation_energy_in_r2scan_ev": -2.75, "correction_included_in_hse06_ev": 0.99, "bonds_of_the_added_Ni": "O at 1.76, O at 1.82, O at 1.85, O at 1.95 Å", "atoms_with_most_spin": [{"atom": "Ni106", "spin": 0.9}], "other_minima": [{"uncorrected_energy_over_this_in_hse06_ev": 0.12, "unpaired_electrons": 1}, {"uncorrected_energy_over_this_in_hse06_ev": 0.4, "unpaired_electrons": 1, "carriers": "some trapped elsewhere in the film"}, {"uncorrected_energy_over_this_in_hse06_ev": 0.53, "unpaired_electrons": 3}, {"uncorrected_energy_over_this_in_hse06_ev": 0.69, "unpaired_electrons": 3, "carriers": "some trapped elsewhere in the film"}, {"uncorrected_energy_over_this_in_hse06_ev": 0.81, "unpaired_electrons": 3}, {"uncorrected_energy_over_this_in_hse06_ev": 1.06, "unpaired_electrons": 1, "carriers": "some trapped elsewhere in the film"}], "unpaired_electrons_tried_in_either_method": [1, 3], "starts": {"HSE06": 7, "r²SCAN": 36}, "largest_force_ev_per_angstrom": 0.016, "relaxed_positions_of_atoms_that_moved_over_0.15_angstrom": {"La1": [8.45, 1.22, 2.47], "La2": [10.26, 8.36, 5.27], "La3": [0.13, 2.38, 2.2], "La4": [4.18, 11.84, 10.72], "La7": [10.74, 0.13, 5.14], "La10": [7.04, 2.54, 5.44], "La11": [9.87, 6.9, 9.26], "La12": [1.47, 8.95, 7.59], "La13": [0.53, 5.6, 6.6], "La15": [5.51, 10.67, 1.85], "La16": [4.31, 4.34, 11.52], "La18": [5.11, 8.5, 5.03], "La19": [2.75, 5.1, 3.45], "La20": [1.39, 2.41, 5.42], "La27": [7.12, 0.13, 8.14], "La29": [7.95, 10.38, 11.82], "La30": [0.88, 0.1, 8.26], "La31": [7.04, 9.07, 8.14], "La32": [4.1, 1.97, 2.05], "La34": [3.35, 8.01, 0.7], "La36": [6.75, 4.43, 2.19], "La37": [7.8, 6.04, 6.25], "La38": [7.85, 10.85, 4.72], "La39": [4.23, 12.03, 5.22], "O47": [5.87, 7.36, 7.05], "O48": [5.59, 10.44, 6.73], "O51": [6.34, 2.18, 3.12], "O52": [3.88, 8.96, 2.82], "O53": [0.11, 0.1, 3.37], "O54": [2.61, 3.89, 6.66], "O56": [11.79, 11.52, 9.65], "O57": [3.48, 6.7, 5.03], "O58": [8.42, 0.56, 4.76], "O64": [4.91, 2.25, -0.08], "O65": [6.7, 4.55, 11.24], "O66": [5.44, 10.73, 9.16], "O67": [5.69, 10.6, 4.11], "O69": [8.21, 2.15, 7.49], "O72": [0.48, 4.44, 4.58], "O75": [1.81, 6.82, 2.28], "O76": [3.21, 9.91, 6.22], "O77": [7.83, 4.64, 4.29], "O80": [9.05, 12.39, 12.77], "O82": [5.48, 1.03, 6.48], "O83": [3.9, 12.3, 2.87], "O84": [8.58, 5.21, 8.38], "O86": [2.55, 0.8, 6.64], "O87": [8.43, 10.86, 7.03], "O88": [14.8, 10.68, 8.82], "O89": [2.03, 1.26, 0.89], "O90": [6.01, -0.59, -0.13], "O91": [3.02, 10.35, 12.29], "O92": [4.42, 4.5, 1.95], "O94": [12.07, 11.65, 0.08], "O96": [4.52, 6.64, 11.74], "O98": [10.22, 2.43, 3.37], "O101": [-0.21, 10.86, 6.94], "O102": [2.34, 2.78, 3.34], "O105": [9.1, 8.15, 7.42], "Ni106": [4.22, 10.39, 7.82]}}, {"charge": "+2", "unpaired_electrons": 0, "carriers": "on or beside the defect", "lowest_of_the_charges_tried_at_fermi_levels": "above 1.08 eV and below 2.29 eV", "formation_energy_in_r2scan_ev": -2.2, "correction_included_in_hse06_ev": 0.52, "bonds_of_the_added_Ni": "O at 1.84, O at 1.87, O at 1.97, O at 1.99 Å", "other_minima": [{"uncorrected_energy_over_this_in_hse06_ev": 0.13, "unpaired_electrons": 2}, {"uncorrected_energy_over_this_in_hse06_ev": 0.11, "unpaired_electrons": 0}, {"uncorrected_energy_over_this_in_hse06_ev": 0.23, "unpaired_electrons": 2}], "unpaired_electrons_tried_in_either_method": [0, 2], "starts": {"HSE06": 6, "r²SCAN": 26}, "largest_force_ev_per_angstrom": 0.012, "relaxed_positions_of_atoms_that_moved_over_0.15_angstrom": {"La1": [8.45, 1.22, 2.47], "La2": [10.27, 8.38, 5.28], "La3": [0.12, 2.39, 2.2], "La4": [4.18, 11.77, 10.65], "La7": [10.73, 0.09, 5.17], "La10": [7.05, 2.54, 5.44], "La12": [1.54, 8.95, 7.59], "La13": [0.53, 5.61, 6.6], "La15": [5.49, 10.68, 1.82], "La16": [4.32, 4.35, 11.51], "La18": [5.11, 8.52, 5.04], "La19": [2.73, 5.11, 3.46], "La20": [1.38, 2.4, 5.43], "La23": [0.94, 9.89, 11.05], "La27": [7.08, 0.09, 8.13], "La29": [7.95, 10.38, 11.81], "La31": [6.99, 9.08, 8.11], "La32": [4.09, 1.97, 2.08], "La34": [3.34, 8.0, 0.72], "La36": [6.74, 4.42, 2.17], "La37": [7.8, 6.05, 6.24], "La38": [7.82, 10.85, 4.73], "La39": [4.25, 11.99, 5.26], "O47": [5.88, 7.34, 7.04], "O48": [5.67, 10.43, 6.63], "O51": [6.34, 2.18, 3.13], "O53": [0.05, 0.1, 3.34], "O54": [2.61, 3.88, 6.66], "O56": [11.76, 11.53, 9.64], "O57": [3.46, 6.69, 5.04], "O58": [8.42, 0.56, 4.75], "O64": [4.97, 2.32, -0.02], "O66": [5.48, 10.77, 9.12], "O67": [5.68, 10.59, 4.05], "O69": [8.21, 2.14, 7.49], "O72": [0.46, 4.44, 4.59], "O76": [3.21, 9.89, 6.15], "O77": [7.82, 4.65, 4.28], "O80": [9.07, 12.39, 12.76], "O82": [5.49, 1.06, 6.49], "O83": [3.88, 12.3, 2.88], "O84": [8.59, 5.21, 8.36], "O86": [2.55, 0.81, 6.63], "O87": [8.5, 10.9, 7.0], "O88": [14.71, 10.67, 8.9], "O89": [2.04, 1.28, 0.89], "O90": [6.01, -0.58, -0.16], "O91": [3.04, 10.34, 12.31], "O92": [4.42, 4.52, 1.99], "O94": [12.09, 11.64, 0.05], "O96": [4.53, 6.64, 11.74], "O98": [10.19, 2.48, 3.35], "O101": [-0.19, 10.85, 6.93], "O102": [2.32, 2.79, 3.34], "O105": [9.08, 8.16, 7.42], "Ni106": [4.23, 10.39, 7.78]}}, {"charge": "+1", "unpaired_electrons": 1, "carriers": "on or beside the defect", "lowest_of_the_charges_tried_at_fermi_levels": "above 2.29 eV and below 3.44 eV", "formation_energy_in_r2scan_ev": -0.64, "correction_included_in_hse06_ev": 0.17, "bonds_of_the_added_Ni": "O at 1.91, O at 1.93, O at 2.07 Å", "atoms_with_most_spin": [{"atom": "Ni106", "spin": 0.94}], "unpaired_electrons_tried_in_either_method": [1, 3], "starts": {"HSE06": 3, "r²SCAN": 20}, "largest_force_ev_per_angstrom": 0.026, "relaxed_positions_of_atoms_that_moved_over_0.15_angstrom": {"La1": [8.35, 1.21, 2.48], "La2": [10.27, 8.36, 5.26], "La3": [0.06, 2.51, 2.3], "La4": [4.03, 11.89, 11.01], "La7": [10.76, 0.12, 5.17], "La10": [7.01, 2.5, 5.48], "La12": [1.62, 8.95, 7.54], "La18": [5.03, 8.38, 5.0], "La20": [1.49, 2.27, 5.31], "La27": [6.97, 0.03, 8.25], "La31": [6.94, 9.07, 8.14], "La37": [7.78, 6.05, 6.21], "La38": [7.85, 10.83, 4.78], "La39": [4.18, 11.79, 5.5], "O47": [5.84, 7.32, 7.03], "O48": [5.56, 10.63, 7.06], "O51": [6.28, 2.2, 3.18], "O58": [8.42, 0.55, 4.74], "O62": [5.83, 1.56, 9.67], "O66": [5.88, 10.76, 9.83], "O69": [8.21, 2.11, 7.53], "O72": [0.42, 4.26, 4.51], "O76": [3.02, 9.64, 5.67], "O84": [8.63, 5.18, 8.32], "O87": [8.43, 10.88, 7.08], "O88": [14.56, 10.66, 9.16], "O89": [2.55, 0.91, 0.46], "O90": [5.77, -0.24, 0.26], "O94": [12.02, 11.7, 0.15], "O98": [10.16, 2.42, 3.31], "O101": [-0.19, 10.87, 6.98], "O102": [2.47, 2.81, 3.1], "O105": [9.05, 8.14, 7.38], "Ni106": [4.3, 10.54, 8.51]}}, {"charge": "0", "unpaired_electrons": 0, "carriers": "on or beside the defect", "lowest_of_the_charges_tried_at_fermi_levels": "above 3.44 eV", "formation_energy_in_r2scan_ev": 1.75, "bonds_of_the_added_Ni": "O at 1.84, O at 1.87, La at 2.76, La at 2.85 Å", "other_minima": [{"uncorrected_energy_over_this_in_hse06_ev": 0.17, "unpaired_electrons": 0}], "unpaired_electrons_tried_in_either_method": [0, 2], "starts": {"HSE06": 2, "r²SCAN": 21}, "largest_force_ev_per_angstrom": 0.021, "relaxed_positions_of_atoms_that_moved_over_0.15_angstrom": {"La1": [8.41, 1.25, 2.51], "La2": [10.22, 8.34, 5.26], "La3": [0.21, 2.51, 2.25], "La4": [4.2, 11.62, 10.71], "La7": [10.81, 0.16, 5.15], "La10": [6.99, 2.48, 5.5], "La12": [1.61, 8.98, 7.5], "La18": [4.98, 8.48, 5.08], "La19": [2.85, 5.21, 3.38], "La20": [1.48, 2.33, 5.37], "La27": [7.12, 0.11, 8.34], "La31": [6.86, 9.09, 8.19], "La32": [4.16, 1.71, 2.13], "La37": [7.76, 6.04, 6.22], "La38": [7.85, 10.86, 4.77], "La39": [4.1, 11.78, 5.49], "O47": [5.86, 7.26, 7.02], "O48": [5.26, 10.25, 6.92], "O51": [6.29, 2.2, 3.21], "O54": [2.61, 3.83, 6.72], "O57": [3.42, 6.6, 5.12], "O58": [8.45, 0.58, 4.77], "O62": [5.84, 1.54, 9.69], "O66": [6.21, 10.78, 9.87], "O67": [5.68, 10.57, 4.23], "O69": [8.23, 2.12, 7.54], "O72": [0.45, 4.33, 4.52], "O76": [2.84, 9.72, 5.47], "O77": [7.79, 4.62, 4.26], "O78": [6.14, 4.29, 6.78], "O79": [0.45, 7.81, 5.78], "O82": [5.5, 0.99, 6.63], "O83": [3.82, 12.17, 2.97], "O84": [8.62, 5.18, 8.32], "O86": [2.52, 0.8, 6.74], "O87": [8.28, 10.84, 7.12], "O88": [14.46, 10.61, 9.22], "O89": [2.09, 1.31, 0.93], "O90": [5.76, -0.29, 0.2], "O91": [3.03, 10.35, 12.43], "O95": [8.87, 11.72, 9.88], "O98": [10.24, 2.39, 3.28], "O99": [6.45, 8.86, 0.6], "O101": [-0.22, 10.92, 6.98], "O102": [2.62, 2.9, 3.33], "O105": [9.02, 8.14, 7.39], "Ni106": [3.91, 10.36, 8.17]}}]}